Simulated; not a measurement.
{"material": "Fd-3m MgCu₂(111) on Fm-3m NiSi₂(111)", "family": "joints between two conductors", "design": {"substrate": "NiSi2", "film": "MgCu2", "fit": 1}, "method": "One abrupt interface between two stoichiometric slabs in vacuum, at 0 K, with the film strained to the substrate. Indices are on the axes of each space group's standard setting. Each crystal was relaxed beforehand in r²SCAN+rVV10 in VASP. The learned potential PET-MAD ranked its faces and endings, and with D3 chose the arrangement, and but for magnetic metals and some other magnets set the film's thinning and inner displacements and each slab's far face, which DFT holds as they are. r²SCAN+rVV10 in our DFT code (PAW, 480 eV, dipole correction) relaxed up to 6 Å on each side of the interface, and the same atoms of each slab alone, for up to three pairs of endings. The values are those of the pair with the highest work of separation less the cost of its two cuts, which is the potential's less what the bare slabs gain in DFT.", "check_against_measurements": {"summary": "The works were compared with published values for 30 pairs. The 6 pairs of solid elements, whose values rest on estimated surface energies, were 0.27 J/m² off (root mean square), but the 24 of a metal on a carbide, nitride or boride, mostly measured as liquid drops and then raised by 28% (the median by which the solid metals' calculated surface energies exceed their liquids' measured surface tensions), were 1.3 J/m² too high on average, and their differences hardly beat predicting none (1.15 against 1.26 J/m²). The work functions of 41 faces, nearly all of elements, were 0.31 eV off, and 0.11 eV too low on average. Works between other compounds, and the distance, are unchecked. About a fifth of the library was added after this comparison: most of its magnets, ordered alloys and semimetals, every crystal of over 24 atoms, and those with Pr, Nd or a noble gas.", "properties": {"work of separation": {"bar": "missed, with an error in a change of 1.18 J/m², against a bar of 0.45 and 1.44 for predicting no change", "least_change_taken_as_resolved": "1.45 J/m²"}, "contact potential": {"bar": "missed, with an error in a change of 0.41 eV, against a bar of 0.30 and 0.82 for predicting no change", "least_change_taken_as_resolved": "0.45 eV"}}}, "warnings": ["Nothing tests how far the two crystals would react in time, or whether this interface could be grown. Other faces, endings or oxygen contents can give very different values."], "substrate": {"formula": "NiSi2", "space_group": "Fm-3m", "lattice_lengths_A": [5.375, 5.375, 5.375], "face": "(111)", "cells_in_the_ending": 1, "outer_planes_before_relaxing": "Si, Ni at 0.8 Å, Si at 1.6 Å", "on_the_relaxed_bare_face": "each element's outermost atom lies at a depth of 0.0 Å for Si and 0.7 Å for Ni", "bare_work_function_eV": 4.66}, "film": {"formula": "MgCu2", "space_group": "Fd-3m", "lattice_lengths_A": [6.94, 6.94, 6.94], "face": "(111)", "cells_in_the_ending": 1, "outer_planes_before_relaxing": "Cu₃, Mg at 1.5 Å, Cu at 2.0 Å, Mg at 2.5 Å", "on_the_relaxed_bare_face": "each element's outermost atom lies at a depth of 0.0 Å for Cu and 1.2 Å for Mg", "note": "The lattice lengths are the unstrained crystal's, and the bare levels the strained film's.", "bare_work_function_eV": 4.49}, "fit": "4 cells of MgCu₂(111) on 7 of NiSi₂(111), with [1-10] along [2-31], in 87.6 Å² and 156 atoms; the film is strained by +2.5% and +2.5% in the plane and −1.5% along its normal", "values": {"work_of_separation_J_per_m2": 2.69, "shortest_distance_across_A": 2.22, "contact_potential_eV": -0.17}, "standard_errors": {}, "definitions": {"work_of_separation_J_per_m2": "The energy to part the interface into two relaxed slabs, with the film still strained.", "shortest_distance_across_A": "The shortest distance between an atom of the substrate and one of the film.", "contact_potential_eV": "The film's work function less the substrate's, on the bare faces that join."}, "search": ["the learned potential PET-MAD, with D3's dispersion, relaxed 48 placings of 3 pairs of endings, and has a work of separation of 3.14 J/m² for this one", "NiSi₂ ends, before relaxing and in one cell of its face, in Si, Ni at 0.8 Å, Si at 1.6 Å", "MgCu₂ ends, before relaxing and in one cell of its face, in Cu₃, Mg at 1.5 Å, Cu at 2.0 Å, Mg at 2.5 Å"], "other_endings": ["in the same DFT with MgCu₂ ending in Mg, Cu at 0.5 Å, Mg at 1.0 Å, Cu₃ at 2.5 Å, which ranks 0.35 J/m² behind: contact potential −0.72 eV and work of separation 2.33 J/m², with a bare work function of 3.94 eV for MgCu₂ and Cu–Si nearest across (its joined cell's furthest atom, of Mg, moved 0.46 Å)", "in the same DFT with MgCu₂ ending in Mg, Cu₃ at 1.5 Å, which ranks 1.00 J/m² behind: contact potential −1.22 eV and work of separation 1.80 J/m², with a bare work function of 3.44 eV for MgCu₂ and Mg–Si nearest across (its joined cell's furthest atom, of Mg, moved 0.83 Å)"], "bonding": "shortest distance across 2.22 Å (Cu–Si, the film's atom first); contacts within 1.17 times their covalent radii and 0.7 Å of both atoms' shortest: Cu–Si 18.3 per nm² at 2.22–2.79 Å, Cu–Ni 10.3 per nm² at 2.56–2.83 Å", "structure": {"cell_A": [[-1.9, 9.874, 0.0], [-7.601, -6.582, 0.0], [0.0, 0.0, 35.84]], "symbols": "Si Ni Si Si Ni Si Si Ni Si Si Ni Si Si Ni Si Si Ni Si Si Ni Si Si Ni Si Si Ni Si Si Ni Si Si Ni Si Si Ni Si Si Ni Si Si Ni Si Si Ni Si Si Ni Si Si Ni Si Si Ni Si Si Ni Si Si Ni Si Si Ni Si Si Ni Si Si Ni Si Si Ni Si Si Ni Si Si Ni Si Si Ni Si Si Ni Si Mg Cu Mg Cu Cu Cu Mg Cu Mg Cu Cu Cu Mg Cu Mg Cu Cu Cu Mg Cu Mg Cu Cu Cu Mg Cu Mg Cu Cu Cu Mg Cu Mg Cu Cu Cu Mg Cu Mg Cu Cu Cu Mg Cu Mg Cu Cu Cu Mg Cu Mg Cu Cu Cu Mg Cu Mg Cu Cu Cu Mg Cu Mg Cu Cu Cu Mg Cu Mg Cu Cu Cu", "substrate_atoms": 84, "positions_from_the_learned_potential_A": [[-5.7, -1.09, 6.6], [-5.7, -3.29, 7.36], [-3.8, -2.19, 8.08], [-5.7, -3.29, 9.65], [-3.8, -2.19, 10.45], [-5.7, -1.1, 11.2], [-3.79, -2.19, 12.76], [-5.7, -1.1, 13.5], [-5.72, -3.3, 14.26], [-5.7, -1.1, 15.84], [-5.75, -3.3, 16.51], [-3.85, -2.28, 17.3], [-7.6, 2.2, 6.6], [-7.6, 0.0, 7.36], [-5.7, 1.1, 8.08], [-7.6, 0.0, 9.65], [-5.7, 1.1, 10.45], [-7.6, 2.2, 11.2], [-5.71, 1.1, 12.76], [-7.62, 2.22, 13.53], [-7.6, 0.02, 14.25], [-7.62, 2.23, 15.92], [-7.58, 0.04, 16.5], [-5.62, 1.07, 17.3], [-3.8, 2.2, 6.6], [-3.8, 0.0, 7.36], [-1.9, 1.1, 8.08], [-3.8, 0.0, 9.65], [-1.9, 1.1, 10.45], [-3.8, 2.2, 11.2], [-1.9, 1.09, 12.75], [-3.8, 2.19, 13.5], [-3.79, -0.01, 14.26], [-3.79, 2.17, 15.83], [-3.77, -0.04, 16.51], [-1.98, 1.2, 17.46], [-5.7, 5.49, 6.6], [-5.7, 3.3, 7.36], [-3.8, 4.39, 8.08], [-5.7, 3.29, 9.65], [-3.8, 4.39, 10.45], [-5.7, 5.49, 11.2], [-3.8, 4.39, 12.75], [-5.7, 5.49, 13.5], [-5.71, 3.29, 14.27], [-5.73, 5.48, 15.82], [-5.68, 3.28, 16.54], [-3.8, 4.4, 17.19], [-7.6, -4.38, 6.6], [-0.0, 0.0, 7.36], [-7.6, 4.39, 8.08], [-0.0, 0.0, 9.65], [-7.6, 4.39, 10.45], [-7.6, -4.39, 11.2], [-7.61, 4.39, 12.75], [-7.61, -4.41, 13.53], [-0.0, 0.0, 14.4], [-7.62, -4.42, 15.92], [-0.0, 0.0, 16.77], [-7.47, 4.41, 17.48], [-1.9, 5.49, 6.6], [-1.9, 3.3, 7.36], [-7.6, -2.19, 8.08], [-1.9, 3.29, 9.65], [-7.6, -2.19, 10.45], [-1.9, 5.49, 11.2], [-7.6, -2.21, 12.76], [-1.9, 5.48, 13.49], [-1.9, 3.29, 14.26], [-1.89, 5.51, 15.82], [-1.91, 3.32, 16.53], [-7.63, -2.1, 17.3], [-1.9, -1.09, 6.6], [-3.8, 6.59, 7.36], [-1.9, 7.68, 8.08], [-3.8, 6.58, 9.65], [-1.9, 7.68, 10.45], [-1.9, -1.1, 11.2], [-1.9, 7.69, 12.75], [-1.88, -1.09, 13.53], [-3.8, 6.59, 14.26], [-1.86, -1.1, 15.92], [-3.82, 6.57, 16.52], [-1.94, 7.57, 17.47], [-6.64, 3.89, 29.24], [-3.79, -3.24, 28.87], [-3.79, 4.44, 28.38], [-4.74, -2.15, 26.91], [-4.27, 6.91, 26.91], [-6.17, 5.26, 26.91], [-3.79, 4.44, 25.4], [-6.64, 3.89, 24.95], [-3.79, -3.24, 24.48], [-2.84, 3.35, 22.95], [-5.21, 4.16, 22.95], [-3.33, 5.81, 22.95], [-5.67, 6.57, 21.53], [-3.79, 4.45, 20.92], [-6.66, 3.93, 20.43], [-4.57, 5.74, 18.94], [-5.23, -3.5, 18.97], [-4.51, 3.09, 18.98], [-5.69, -1.05, 29.24], [-4.74, 1.7, 28.87], [-2.84, -0.5, 28.38], [-5.69, 2.79, 26.91], [-3.32, 1.97, 26.91], [-5.22, 0.33, 26.91], [-2.84, -0.5, 25.4], [-5.69, -1.05, 24.95], [-4.74, 1.7, 24.48], [-1.91, -1.59, 23.0], [-4.27, -0.76, 22.99], [-2.36, 0.91, 23.03], [-4.7, 1.74, 21.54], [-2.83, -0.37, 21.1], [-5.7, -1.05, 20.53], [-3.83, 0.56, 18.97], [-6.16, 1.4, 19.42], [-3.35, -1.86, 19.41], [-2.84, 7.18, 29.24], [-7.59, -6.53, 28.87], [-7.59, 1.15, 28.38], [-0.94, 1.14, 26.91], [-8.07, 3.61, 26.91], [-2.37, 8.55, 26.91], [-7.59, 1.15, 25.4], [-2.84, 7.18, 24.95], [-7.59, -6.53, 24.48], [-6.65, 0.05, 22.99], [-1.45, 7.45, 23.03], [-7.12, 2.51, 22.99], [-7.59, -6.53, 21.55], [-7.72, 1.1, 21.09], [-2.79, 7.18, 20.43], [-8.54, 2.29, 19.12], [-1.38, -0.26, 19.15], [-8.02, -0.24, 18.96], [-1.89, 2.24, 29.24], [-8.54, -1.59, 28.87], [-6.64, -3.79, 28.38], [-1.89, 6.08, 26.91], [-7.12, -1.32, 26.91], [-1.42, 3.62, 26.91], [-6.64, -3.79, 25.4], [-1.89, 2.24, 24.95], [-8.54, -1.6, 24.48], [-7.57, 4.96, 23.04], [-8.06, -4.06, 22.99], [-6.16, -2.42, 22.99], [-1.01, 5.0, 21.54], [-6.52, -3.89, 21.1], [-1.93, 2.2, 20.42], [-7.57, -2.68, 19.44], [-2.26, 4.47, 18.95], [-7.17, -5.19, 19.14]], "relaxed_positions_A": [[-5.7, -1.09, 6.6], [-5.7, -3.29, 7.36], [-3.8, -2.19, 8.08], [-5.7, -3.29, 9.65], [-3.8, -2.19, 10.45], [-5.7, -1.1, 11.2], [-3.79, -2.19, 12.76], [-5.7, -1.1, 13.5], [-5.71, -3.31, 14.28], [-5.69, -1.12, 15.85], [-5.73, -3.32, 16.52], [-3.84, -2.29, 17.31], [-7.6, 2.2, 6.6], [-7.6, 0.0, 7.36], [-5.7, 1.1, 8.08], [-7.6, 0.0, 9.65], [-5.7, 1.1, 10.45], [-7.6, 2.2, 11.2], [-5.71, 1.1, 12.76], [-7.62, 2.21, 13.54], [-7.59, 0.01, 14.28], [-7.62, 2.21, 15.93], [-7.58, 0.01, 16.51], [-5.61, 1.05, 17.31], [-3.8, 2.2, 6.6], [-3.8, 0.0, 7.36], [-1.9, 1.1, 8.08], [-3.8, 0.0, 9.65], [-1.9, 1.1, 10.45], [-3.8, 2.2, 11.2], [-1.9, 1.08, 12.75], [-3.8, 2.18, 13.51], [-3.78, -0.02, 14.29], [-3.79, 2.17, 15.85], [-3.77, -0.05, 16.54], [-1.95, 1.16, 17.46], [-5.7, 5.49, 6.6], [-5.7, 3.3, 7.36], [-3.8, 4.39, 8.08], [-5.7, 3.29, 9.65], [-3.8, 4.39, 10.45], [-5.7, 5.49, 11.2], [-3.8, 4.38, 12.75], [-5.7, 5.48, 13.5], [-5.7, 3.28, 14.3], [-5.71, 5.46, 15.84], [-5.68, 3.27, 16.57], [-3.8, 4.38, 17.24], [-7.6, -4.38, 6.6], [-0.0, 0.0, 7.36], [-7.6, 4.39, 8.08], [-0.0, 0.0, 9.65], [-7.6, 4.39, 10.45], [-7.6, -4.39, 11.2], [-7.61, 4.38, 12.75], [-7.62, -4.42, 13.54], [0.0, -0.01, 14.43], [-7.62, -4.43, 15.93], [0.0, -0.01, 16.79], [-7.5, 4.39, 17.48], [-1.9, 5.49, 6.6], [-1.9, 3.3, 7.36], [-7.6, -2.19, 8.08], [-1.9, 3.29, 9.65], [-7.6, -2.19, 10.45], [-1.9, 5.49, 11.2], [-7.6, -2.21, 12.76], [-1.9, 5.48, 13.5], [-1.9, 3.28, 14.3], [-1.89, 5.48, 15.84], [-1.9, 3.3, 16.58], [-7.61, -2.12, 17.32], [-1.9, -1.09, 6.6], [-3.8, 6.59, 7.36], [-1.9, 7.68, 8.08], [-3.8, 6.58, 9.65], [-1.9, 7.68, 10.45], [-1.9, -1.1, 11.2], [-1.9, 7.68, 12.75], [-1.87, -1.1, 13.54], [-3.79, 6.57, 14.29], [-1.86, -1.11, 15.93], [-3.8, 6.56, 16.55], [-1.91, 7.58, 17.46], [-6.66, 3.88, 29.35], [-3.81, -3.25, 28.98], [-3.81, 4.43, 28.49], [-4.76, -2.16, 27.02], [-4.28, 6.9, 27.02], [-6.18, 5.25, 27.02], [-3.8, 4.43, 25.51], [-6.66, 3.88, 25.06], [-3.81, -3.25, 24.59], [-2.84, 3.35, 23.06], [-5.23, 4.15, 23.06], [-3.34, 5.81, 23.06], [-5.69, 6.58, 21.61], [-3.81, 4.44, 21.04], [-6.67, 3.92, 20.52], [-4.61, 5.71, 19.04], [-5.27, -3.48, 19.03], [-4.48, 3.1, 19.09], [-5.71, -1.06, 29.35], [-4.76, 1.69, 28.98], [-2.86, -0.51, 28.49], [-5.71, 2.78, 27.02], [-3.33, 1.96, 27.02], [-5.23, 0.32, 27.02], [-2.85, -0.51, 25.51], [-5.7, -1.06, 25.06], [-4.76, 1.69, 24.59], [-1.91, -1.59, 23.1], [-4.29, -0.76, 23.09], [-2.37, 0.9, 23.12], [-4.71, 1.72, 21.62], [-2.84, -0.41, 21.17], [-5.71, -1.05, 20.58], [-3.83, 0.56, 19.05], [-6.17, 1.41, 19.44], [-3.35, -1.87, 19.44], [-2.86, 7.17, 29.35], [-7.61, -6.54, 28.98], [-7.61, 1.14, 28.49], [-0.96, 1.13, 27.02], [-8.08, 3.61, 27.02], [-2.38, 8.55, 27.02], [-7.61, 1.14, 25.51], [-2.85, 7.17, 25.06], [-7.61, -6.54, 24.59], [-6.66, 0.04, 23.09], [-1.46, 7.45, 23.12], [-7.12, 2.5, 23.1], [-7.61, -6.54, 21.65], [-7.7, 1.1, 21.16], [-2.81, 7.18, 20.51], [-8.58, 2.26, 19.2], [-1.39, -0.22, 19.23], [-8.03, -0.24, 19.03], [-1.91, 2.23, 29.35], [-8.56, -1.6, 28.98], [-6.66, -3.8, 28.49], [-1.91, 6.07, 27.02], [-7.13, -1.33, 27.02], [-1.43, 3.61, 27.02], [-6.66, -3.8, 25.51], [-1.9, 2.23, 25.06], [-8.56, -1.6, 24.59], [-7.58, 4.96, 23.12], [-8.06, -4.06, 23.1], [-6.17, -2.42, 23.09], [-1.01, 5.01, 21.62], [-6.56, -3.87, 21.17], [-1.93, 2.2, 20.52], [-7.61, -2.69, 19.47], [-2.31, 4.5, 19.07], [-7.13, -5.21, 19.22]], "largest_force_eV_per_A": 0.017}, "run_times": ["structure search with the learned potential PET-MAD and D3 (156 atoms): 262 s on 16 vCPUs (AMD EPYC).", "r²SCAN+rVV10 relaxation of a slab in our DFT code, 7 runs (72 to 156 atoms): 65 to 575 s each on 16 vCPUs (Intel Xeon).", "r²SCAN+rVV10 single point of a slab in our DFT code, 7 runs (72 to 156 atoms): 80 to 888 s each on 16 vCPUs (Intel Xeon)."]}